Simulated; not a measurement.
{"formula": "La4ScTe5", "space_group": "R-3m", "property": "electric field gradients and quadrupole couplings", "method": {"name": "r²SCAN+rVV10", "program": "dft", "known_error": "In our tests on 74 crystals, 83 quadrupole couplings of various elements lay typically 10% from the measured ones, and within 25% four times in five, though small ones can be far off."}, "notes": ["The gradients are for atoms at rest. Vzz is the tensor's principal value of largest size. A coupling is the size of eQVzz/h, for the isotope's tabulated quadrupole moment Q (Stone, IAEA, INDC(NDS)-0833, 2021). A site's number counts its element's sites in the structure's order.", "Spin–orbit coupling is left out, which can move the gradients at and beside Te. In our tests it moved some heavy elements' by next to nothing, and Bi's in Bi₂Se₃ by over half."], "caution": "Some of these results are doubtful; see the notes after them.", "values": {"sites": {"La1": {"Vzz_1e21_V_per_m2": -1.15, "asymmetry": 0.0, "isotope": "139La", "quadrupole_coupling_size_MHz": 5.72, "highest_NQR_line_MHz": 1.22}, "La2": {"Vzz_1e21_V_per_m2": -0.28, "asymmetry": 0.0, "isotope": "139La", "quadrupole_coupling_size_MHz": 1.4, "highest_NQR_line_MHz": 0.3}, "Sc": {"Vzz_1e21_V_per_m2": -0.05, "asymmetry": 0.0, "Vzz_axis": "along c", "isotope": "45Sc", "quadrupole_coupling_size_MHz": 0.266, "highest_NQR_line_MHz": 0.057}, "Te1": {"Vzz_1e21_V_per_m2": 2.33, "asymmetry": 0.0}, "Te2": {"Vzz_1e21_V_per_m2": 2.16, "asymmetry": 0.0}, "Te3": {"Vzz_1e21_V_per_m2": -2.76, "asymmetry": 0.0}}}, "structure": {"cell": {"a": 4.44, "c": 56.033}, "sites": [["La", "6c", 0, 0, 0.2015], ["La", "6c", 0, 0, 0.396], ["Sc", "3a", 0, 0, 0], ["Te", "3b", 0, 0, 0.5], ["Te", "6c", 0, 0, 0.0971], ["Te", "6c", 0, 0, 0.306]], "relaxed_in": "r²SCAN+rVV10", "starting_structure": "a calculated one from the Alexandria database"}, "ground_state": {"method": "r²SCAN+rVV10", "program": "dft", "energy_above_hull_meV_per_atom": 29, "magnetic_order": "none"}, "notes_on_the_results": {"notes": ["At Sc, a coarser mesh of k-points changes the gradient by 49%.", "At La1, La2, Te1, Te2 and Te3, a coarser mesh of k-points may change the gradient by up to a quarter, or by 0.04 × 10²¹ V/m² where it is small."]}, "run_times": {"this_property": ["r²SCAN+rVV10 single point with electric field gradients, 2 runs (10 atoms): 19 s (675 k-points) and 26 s (1,568 k-points) on 16 vCPUs (AMD EPYC)."]}}